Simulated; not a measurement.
{"formula": "CsTl3Br6", "space_group": "P2_1/c", "property": "relaxed structure and formation energy", "method": {"name": "r²SCAN+rVV10", "program": "our DFT code"}, "notes": ["The values with spin–orbit coupling rest on a further run, with no atom moved. All the others leave it out. In our tests on six compounds, our DFT code and VASP differed by 0.01 eV per atom on average in the coupling's effect on the formation energy.", "The hull is built from a list of measured and predicted phases of these elements, in the same method. Most of those were relaxed by a learned potential and then loosely by DFT, which in a few left the potential's cell as it was.", "Without spin–orbit coupling, which lowers free atoms of Tl, Pb, Bi and Po, the cohesive energy is too high.", "A label such as Tl1 counts that element's sites, in the structure's order.", "The formation energy is relative to bcc Cs, hcp Tl and solid Br₂.", "Our list of phases has no other structure of this formula, so none was compared.", "The gap of a halide in r²SCAN+rVV10 is typically 25 to 35% too narrow, by our tests."], "caution": "Some of these results are doubtful; see the notes after them.", "structure": {"cell": {"a": 7.538, "b": 9.028, "c": 13.927, "beta": 129.81}, "sites": [["Cs", "2a", 0, 0, 0], ["Tl", "2d", 0.5, 0, 0.5], ["Tl", "4e", 0.2767, 0.0743, 0.7369], ["Br", "4e", 0.1103, 0.1095, 0.2786], ["Br", "4e", 0.2236, 0.6507, 0.0344], ["Br", "4e", 0.4876, 0.2551, 0.1166]], "relaxed_in": "r²SCAN+rVV10", "before_relaxation": {"source": "a calculated one from the Alexandria database", "space_group": "P2_1/c", "cell": {"a": 7.982, "b": 8.591, "c": 14.052, "beta": 122.79}, "sites": [["Cs", "2a", 0, 0, 0], ["Tl", "2d", 0.5, 0, 0.5], ["Tl", "4e", 0.2952, 0.0917, 0.7641], ["Br", "4e", 0.1329, 0.0574, 0.2912], ["Br", "4e", 0.2975, 0.6544, 0.0815], ["Br", "4e", 0.4473, 0.215, 0.0797]]}}, "values": {"formation_energy_eV_per_atom": -1.02, "energy_above_hull_meV_per_atom": 47, "cohesive_energy_eV_per_atom": 2.69, "band_gap_eV": 1.73, "gap_is_direct": false, "least_direct_gap_eV": 1.88, "density_g_per_cm3": 5.59, "volume_Å3_per_atom": 36.4, "magnetic_order": "none", "formation_energy_with_spin_orbit_eV_per_atom": -0.978, "band_gap_with_spin_orbit_eV": 1.72, "least_direct_gap_with_spin_orbit_eV": 1.87, "dimensions_of_bonding": 3, "is_polar": false, "nearest_neighbours_Å": {"Tl–Br": 2.74, "Cs–Br": 3.46}, "neighbours": {"Cs": "6 Br (2 at 3.46, 2 at 3.55 and 2 at 3.72 Å)", "Tl1": "6 Br (2 at 2.74 and 4 at 2.78 Å) [TlBr₆ octahedron]", "Tl2": "6 Br at 3.24 to 3.39 Å [1 more Br at 3.89 Å]", "Br1": "3 Tl (1 at 2.74, 1 at 3.24 and 1 at 3.32 Å) and 1 Cs at 3.55 Å", "Br2": "3 Tl (1 at 2.78 and 2 at 3.28 Å) and 1 Cs at 3.46 Å", "Br3": "3 Tl (1 at 2.78, 1 at 3.33 and 1 at 3.39 Å) and 1 Cs at 3.72 Å"}, "lowest_mixture_of_other_formulas": [{"formula": "Cs3Tl2Br9", "space_group": "R-3c", "share_of_atoms": 0.467, "formation_energy_eV_per_atom": -1.289, "structure_is_by_analogy": true}, {"formula": "Tl2Br3", "space_group": "C2/c", "share_of_atoms": 0.333, "formation_energy_eV_per_atom": -0.826, "structure_is_from": "the Materials Project"}, {"formula": "TlBr", "space_group": "Pm-3m", "share_of_atoms": 0.2, "formation_energy_eV_per_atom": -0.954, "structure_is_from": "the Materials Project"}], "energy_above_that_mixture_meV_per_atom": 47}, "notes_on_the_results": {"notes": ["DFT reaches this structure both by itself and after a learned potential has taken the relaxation's first steps. No distortion of lower symmetry was looked for, except any that an order of spins or orbitals brings, so the crystal may be unstable against one.", "The crystal's relaxation moved far from the starting structure.", "Through its 6 Br, Tl1 shares edges with 4 Tl, and corners with 4 Tl (Tl–Br–Tl 105 to 148°). Through its 6 Br, Tl2 shares edges with 3 Tl, and corners with 6 Tl (Tl–Br–Tl 105 to 149°). That count leaves out Cs.", "No moments survive from a start with parallel spins.", "The band gap is indirect, from Γ to the zone-boundary point k = (0.5, 0.5, −0.5). The least direct gap lies at Γ. Here k is in the reciprocal axes of the conventional cell."], "on_the_method": {"known_error": "On compounds with a large volume per atom in our tests, it missed measured formation enthalpies by 0.06 eV per atom and volumes by 1.7% on average. Its competing phases and elements may have used any of our builds. Put on one zero, their energies agreed within 0.13 meV per atom in nine of ten, but about one magnetic run in fifty ended in another state."}}, "run_times": {"relaxation_and_ground_state": ["The learned potential PET-MAD, first guess at the structure, which DFT may not use (20 atoms): 14 s on 4 vCPUs (AMD EPYC).", "Our DFT code, r²SCAN+rVV10 single point, 2 runs (20 atoms, spin-polarised): 10 s (18 k-points) and 13 s (12 k-points) on 16 vCPUs (Intel Xeon).", "Our DFT code, r²SCAN+rVV10 single point (20 atoms, 12 k-points): 15 s on 4 vCPUs (Intel Xeon).", "Our DFT code, r²SCAN+rVV10 relaxation, 5 runs (20 atoms): from 4 s (12 k-points, 2 steps) to 40 s (18 k-points, 12 steps) on 16 vCPUs, summing to 95 s.", "Our DFT code, r²SCAN+rVV10 single point with band energies, 2 runs (20 atoms, 18 k-points): 4 s (bands at 10 k-points) and 8 s (bands at 60 k-points) on 16 vCPUs (AMD EPYC).", "Our DFT code, r²SCAN+rVV10+SOC single point with band energies (20 atoms, 12 k-points, bands at 14 k-points): 24 s on 16 vCPUs (Intel Xeon).", "Together these used 43 vCPU-minutes."]}}